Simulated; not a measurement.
{"step": "MoCp2Cl2* → MoCp2Cl* + Cl*", "covered_by": "B*, 42 in the cell, or 24.0 a nm²", "abbreviations": {"Cp": "cyclopentadienyl, C5H5"}, "face": "Mo(110)", "about": "Part of a network of reactions for the thermal atomic layer deposition of Mo on itself. The slab was cut from the crystal at rev-vdW-DF2's lattice (a = 3.149 Å), and is 6.7 Å thick, with its lowest 50% of atoms held. In rev-vdW-DF2's tests of this slab with Cl, CO and an adatom, a finer k-mesh than the energies' moved an energy of adsorption by up to 0.03 eV (1.5%), a wider cell (where the site was the same) by 0.02 eV (0.8%), and more held layers by 0.02 eV (0.9%), where the percentages are of those energies' mean size. ", "method": "Plane-wave PAW DFT in our DFT code. rev-vdW-DF2 made the structures and vibrations, from starts that learned potentials proposed, and r²SCAN+rVV10, optB88-vdW and RPBE are single points on those structures. optB88-vdW is close kin to rev-vdW-DF2, so their agreement shows little. RPBE has no dispersion, so it binds large fragments too weakly, to the slab and to each other. A star marks what is adsorbed. Energies are electronic, with no zero-point energy unless they say so. PET-MAD ran with D3 dispersion. The slab is Mo100, with its lowest 50 atoms held, in a cell of 1.75 nm² by 27.5 Å, with a dipole correction. Its k-mesh is 2×2 shifted for structures and 3×3 for energies, which are extrapolated from a Gaussian smearing of 0.2 eV. Each energy had a search for lower electronic states. rev-vdW-DF2's also tested for a magnet, and the other methods have spin only where it found one. In a bond or a structure the slab's atoms are marked (s) and the layer's (l), and z is from the slab's highest atom under the layer alone. Atoms count as bonded within 1.22 times the sum of their covalent radii plus 0.1 Å, and hollows of different stacking aren't told apart. Wavenumbers are with the slab held still, so by the reduced mass the stretch of a bond to one of its atoms is too low, by up to about half where that atom is much the lighter. The layer is held still too, so the stretch of a heavy atom's bond to one of its light atoms can be several times too low. The layer serves as the surface. Its atoms stay near their places in the lowest arrangement found in which all touch the slab, and none of the slab's moves by over about 1.8 Å. Each energy is taken against that layer alone. Whatever the equation names is added to the whole layer. Whether such a layer would form, or last at a process's temperature, isn't tested here. Each reactant and product is at its lowest found, in a cell of its own with the whole layer. But MoCp2Cl2* was sought by landing the free molecule, so a lower form may lie behind a barrier. A path may pass through such a form, and the values still count from the given one.", "the_layer_alone_in_rev-vdW-DF2": {"copies_by_their_bonds": {"B to 3 Mo": 34, "B to 4 Mo": 5, "B to 1 Mo": 3}, "contacts_of_bonding_length_between_copies": {"B–B": 69}}, "search": "The learned potential PET-MAD began 18 scans and 40 guesses with the bonds half made, and refined the lowest. DFT tried 3 of its lowest paths, and a lower one may exist. Moves between sites are taken to be faster than the step.", "known_errors": ["Against 15 barriers of small molecules on Ru, Rh, Ir and NiAl, derived from measurements (three are those of functionals that match molecular beams, one of them RPBE), the mean absolute error was 0.41 eV (46% of the mean size) in rev-vdW-DF2, 0.50 (55%) in r²SCAN+rVV10, 0.35 (39%) in optB88-vdW and 0.16 (18%) in RPBE. On average rev-vdW-DF2 put the 7 from the gas 0.56 eV (77%) too low, the 5 splittings on the surface 0.29 eV (31%) too low and the 3 recombinations 0.28 eV (22%) too high. In rev-vdW-DF2, 29 differences between them of over 0.2 eV (0.87 on average) were 58% off, and 86% had the right sign. So rev-vdW-DF2 missed our pass mark (0.2 eV and 25%, with differences under 50% off and 85% right in sign). RPBE met it. Trends between faces are barely tested. No measured case had a halogen, a precursor or a large ligand, or was on Mo or a silicide.", "In all 26 whole reactions that were checked against tabulated enthalpies (of metal halides, carbonyls and RuO₄), all four methods put the way from the gaseous precursor to the film too far uphill, by a mean 1.6 to 1.9 eV a molecule (47% to 57% of the mean size). Their spread doesn't show this error, and how it's shared among the steps is unknown.", "That check is of clean faces. Among spectators only two values were checked, water's binding among O on Ru and CO's barrier to burning among O on Rh (with 0.44 of a layer, against the measured 0.5), and the mean absolute error was 0.18 eV (20% of the mean size) in rev-vdW-DF2, 0.33 (37%) in r²SCAN+rVV10, 0.18 (21%) in optB88-vdW and 0.27 (30%) in RPBE. These are too few for a pass.", "A lower arrangement may exist. A fragment that is no step's reactant has seldom had such a start.", "Of 161 random states and tops on covered faces, a search twice as long from another seed found one lower by over 0.1 eV for 29 (18%), by 1.12 eV at most, and only a higher one for 25. It found one for 1 of the 2 that had none.", "In 14 random cases with no spin in the narrower cells, VASP's r²SCAN+rVV10 gave the saddles' heights over their two ends within 0.008 eV of this program's on average (1.0% of their mean size), and 0.04 eV at worst."], "outcome": "The top is a saddle that was converged on DFT's forces, with a negative curvature along its mode. DFT relaxations from its two sides gave the structures before and after it. Those could stop at 0.05 eV/Å, so either may be a shelf and no true minimum.", "top_above_the_reactants_eV": {"covered": {"rev-vdW-DF2": 0.38, "r²SCAN+rVV10": 0.38, "optB88-vdW": 0.35, "RPBE": 0.1, "range": "0.28 eV, 93% of their mean size (0.03 eV without RPBE)"}, "clean": {"rev-vdW-DF2": 0.26, "r²SCAN+rVV10": 0.28, "optB88-vdW": 0.28, "RPBE": 0.29}}, "top_above_the_free_molecule_eV": {"covered": {"rev-vdW-DF2": -1.63, "r²SCAN+rVV10": -1.74, "optB88-vdW": -1.78, "RPBE": -0.56, "range": "1.22 eV, 85% of their mean size (0.15 eV without RPBE)", "signs": "agree"}, "clean": {"rev-vdW-DF2": -3.02, "r²SCAN+rVV10": -3.32, "optB88-vdW": -2.81, "RPBE": -0.64}}, "rise_of_the_top_from_the_clean_face_eV": {"rev-vdW-DF2": 1.38, "r²SCAN+rVV10": 1.58, "optB88-vdW": 1.03, "RPBE": 0.08, "range": "1.50 eV, 147% of their mean size (0.55 eV without RPBE)", "signs": "agree"}, "rates": {"about": "By transition-state theory, at kT/h over the highest in free energy of the top and the two sides, with no tunnelling, diffusion or count of equivalent paths. Where two fragments meet, a constant is per site, and is to be multiplied by both coverages. The adsorbate's atoms vibrate harmonically on a rigid slab, with imaginary modes and those under 50 cm⁻¹ raised to that, which understates the entropy of what is loosely bound. They leave out the layer's own vibrations and the entropy of its arrangements. The products apart have no energy here, so no rise to them is counted.", "°C": [200, 300, 400], "forward": {"rev-vdW-DF2_zero_point_change_to_the_top_eV": -0.03, "rev-vdW-DF2_prefactor_over_the_top_at_300_°C_per_s": "1.3e+13", "log10_rate_constant_per_s": {"rev-vdW-DF2": [9.4, 10.0, 10.5], "r²SCAN+rVV10": [9.4, 10.1, 10.6], "optB88-vdW": [9.7, 10.3, 10.8], "RPBE": [12.4, 12.6, 12.7], "range": [3.0, 2.6, 2.2], "range_without_RPBE": [0.3, 0.3, 0.3]}}, "from_the_gas": {"about": "Of an ideal gas that is trapped at every collision, and then either leaves or takes this step, on 15 sites a nm².", "collisions_per_site_and_s_at_10_Pa": [4700.0, 4300.0, 3900.0], "log10_chance_per_collision": {"rev-vdW-DF2": [0.0, 0.0, 0.0], "r²SCAN+rVV10": [0.0, 0.0, 0.0], "optB88-vdW": [0.0, 0.0, 0.0], "RPBE": [-0.2, -0.7, -1.2], "range": [0.2, 0.7, 1.2], "range_without_RPBE": [0.0, 0.0, 0.0]}}}, "in_rev-vdW-DF2": {"apart": {"MoCp2Cl2*": "Cl to 1 B"}, "along_the_path": {"before": {"eV_against_the_top_on_the_structures_mesh": -0.36, "parting_Mo1–Cl23_Å": 2.54, "bonded": "Cl to 1 B"}, "top": {"eV_against_the_top_on_the_structures_mesh": 0.0, "parting_Mo1–Cl23_Å": 3.47, "bonded": "Cl to 1 B"}, "after": {"eV_against_the_top_on_the_structures_mesh": -0.03, "parting_Mo1–Cl23_Å": 4.24, "bonded": "Cl to 1 B"}}, "at_the_top": {"bonds_to_the_slab_Å": {"Cl23–B(l)": [1.83]}, "own_bonds_Å": {"Mo1–C2": 2.31, "Mo1–C4": 2.27, "C2–C4": 1.44, "Mo1–C6": 2.26, "C4–C6": 1.43, "Mo1–C8": 2.32, "C6–C8": 1.43, "Mo1–C10": 2.37, "C2–C10": 1.42, "C8–C10": 1.42, "Mo1–C12": 2.27, "Mo1–C14": 2.33, "C12–C14": 1.42, "Mo1–C16": 2.34, "C14–C16": 1.43, "Mo1–C18": 2.34, "C16–C18": 1.42, "Mo1–C20": 2.26, "C12–C20": 1.44, "C18–C20": 1.43, "Mo1–Cl22": 2.35}, "bader_charge_e": -0.08, "bader_charges_e": {"Mo1": 1.39, "C2": -0.13, "C4": -0.13, "C6": -0.13, "C8": -0.11, "C10": -0.08, "C12": -0.12, "C14": -0.11, "C16": -0.12, "C18": -0.1, "C20": -0.13, "Cl22": -0.54, "Cl23": -0.68}, "work_function_eV": {"the_layer_alone": 5.47, "with_it": 4.49}, "moment_of_the_cell_μB": 0.22, "wavenumbers_cm-1": "34i 30 42 44 56 65 73 87 89 116 144 176 185 292 315 325 330 338 358 386 406 572 576 581 587 791 805 810 812 819 822 829 831 857 864 903 915 922 936 982 984 1004 1010 1039 1046 1055 1061 1108 1111 1240 1243 1336 1338 1353 1367 1398 1407 1415 1425 3117 3137 3142 3143 3146 3151 3156 3158 3164 3165", "structure_Å": "Mo1 0.00 0.00 5.97; C2 1.86 1.35 6.20; H3 2.72 1.11 6.83; C4 1.69 1.00 4.82; H5 2.39 0.44 4.21; C6 0.43 1.53 4.36; H7 0.03 1.46 3.36; C8 -0.12 2.26 5.46; H9 -1.09 2.75 5.46; C10 0.76 2.17 6.57; H11 0.57 2.56 7.56; C12 -0.47 -1.84 4.72; H13 -1.11 -1.81 3.84; C14 0.95 -1.73 4.73; H15 1.57 -1.57 3.86; C16 1.40 -1.88 6.08; H17 2.44 -1.81 6.42; C18 0.28 -2.13 6.91; H19 0.29 -2.26 7.99; C20 -0.88 -2.08 6.08; H21 -1.91 -2.18 6.42; Cl22 -1.54 0.45 7.70; Cl23 -2.95 0.55 4.24; B(l) -2.82 0.53 2.42"}}, "notes": ["MoCp2Cl2* is bound differently on the clean face (Mo to 1 Mo; C to 2 Mo (×2); C to 1 Mo (×3); H to 1 Mo; Cl to 2 Mo; Cl to 1 Mo), so the two faces' values are of unlike states.", "MoCp2Cl2* is taken as it lands from the gas, with no full bond from its Mo to the slab. A form with one may be much lower, and may be the one in which it lands on another face.", "The two faces' tops are bound in unlike ways, so their difference includes a change of path."], "doubts": ["Some of these results are doubtful; see the notes after them."], "notes_on_the_results": {"doubts": ["In rev-vdW-DF2 1 of 5 starts of MoCp2Cl2* on the clean face didn't stay as they were. The lowest of those became Mo(cyclo[CCHCHCHCH])CpCl* + Cl* + H*, 3.15 eV below the given state, which may be short-lived.", "On PET-MAD 28 of 64 starts of MoCp2Cl2* on the clean face broke up, so it may split as it lands. Its state is only the lowest that stayed whole."]}, "run_times": ["a search for a fragment's layers with the learned potential PET-MAD (142 atoms): 2,885 s on 16 vCPUs (AMD EPYC).", "anneals by molecular dynamics, and relaxations with a learned potential, and not DFT (142 atoms): 61 s on one shared H100.", "relaxations with a learned potential, and not DFT (142 atoms): 2 s on one shared H100.", "rev-vdW-DF2 relaxation of a slab in our DFT code, 4 runs (142 atoms): 243 to 473 s each on 16 vCPUs (AMD EPYC).", "rev-vdW-DF2 single point on a slab in our DFT code, with a search for lower electronic states, 2 runs (142 atoms): 99 to 507 s each on 16 vCPUs (AMD EPYC).", "a search for a fragment's poses with the learned potential PET-MAD (165 atoms): 1,593 s on 16 vCPUs (AMD EPYC).", "a search for a step's saddles with the learned potential PET-MAD (165 atoms): 1,158 s on 16 vCPUs (AMD EPYC).", "rev-vdW-DF2 search for a saddle and its ends in our DFT code, with the learned potential PET-MAD choosing the steps (165 atoms): 8,283 s on 16 vCPUs (Intel Xeon).", "a run of our DFT code that needed more memory, 2 runs (142 to 165 atoms): 368 to 521 s each on 16 vCPUs (AMD EPYC, Intel Xeon).", "rev-vdW-DF2 single point on a slab in our DFT code, with a search for lower electronic states, 2 runs (142 to 165 atoms): 698 to 748 s each on 32 vCPUs (AMD EPYC, Intel Xeon).", "r²SCAN+rVV10 single point on a slab in our DFT code, with a search for lower electronic states (142 atoms): 422 s on 16 vCPUs (AMD EPYC).", "optB88-vdW single point on a slab in our DFT code, with a search for lower electronic states (142 atoms): 166 s on 16 vCPUs (AMD EPYC).", "RPBE single point on a slab in our DFT code, with a search for lower electronic states (142 atoms): 144 s on 16 vCPUs (AMD EPYC).", "r²SCAN+rVV10 single point on a slab in our DFT code, with a search for lower electronic states (165 atoms): 696 s on 32 vCPUs (AMD EPYC).", "optB88-vdW single point on a slab in our DFT code, with a search for lower electronic states (165 atoms): 331 s on 32 vCPUs (AMD EPYC).", "RPBE single point on a slab in our DFT code, with a search for lower electronic states (165 atoms): 403 s on 32 vCPUs (AMD EPYC).", "rev-vdW-DF2 force constants of an adsorbate by finite differences in our DFT code, 4 runs (165 atoms): 1,603 to 6,943 s each on 16 vCPUs (AMD EPYC, Intel Xeon)."]}